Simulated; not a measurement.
{"formula": "Ba2YFe3O8", "space_group": "P4/mmm", "property": "lattice thermal conductivity", "of": {"temperature_K": 300}, "method": {"name": "the phonons' Boltzmann equation with three-phonon, four-phonon and isotope scattering but none by spins, and wave-like tunnelling between branches, on forces from r²SCAN+U", "program": "The DFT code, phono3py 4.13 and FourPhonon 1.3, with our own scripts for the force constants", "known_error": "In our test of r²SCAN near 300 K on 44 crystals that are bonded in three dimensions, it lay typically 13% above single crystals' measured values and 50% above polycrystals', and one in ten was off by a factor of 2. None of those was a metal or a magnet, or held hydrogen."}, "notes": ["The crystal is taken as perfectly ordered, and any mixing of its elements on one kind of site, as in a solid solution, would usually lower the conductivity, and greatly if their masses differ widely.", "The conductivity is a mean over directions, for the perfect lattice as it is at 0 K, whether or not that survives to this temperature.", "The force constants were fitted to the forces in 38 randomly displaced supercells, with Born charges found by perturbation theory with PBEsol+U, on the crystal as relaxed in that, with a U of 3.5 eV on Fe.", "The forces are those of the antiferromagnetic state that was calculated, at 0 K. Heat that the spins carry is left out, and so is their scattering of phonons. That scattering would lower the lattice's part, above all where the spins are disordered. In our test at 300 K, MnF₂, MnO and MnTe, and NiO and Fe₂O₃ with a U, came out at 0.7 to 1.4 times their measured conductivities, but Cr₂O₃ at 3.4 times.", "The strongest bonds set the cubic forces' share, which says little of a loosely held atom.", "The carriers' medians are weighted by the heat that each mode carries, and that of the free path needn't be the product of the other two. These medians follow whichever modes still carry the heat, so more scattering can raise them.", "The carriers' speed along a direction is only its part that way, and the figures that name no direction are of the mean.", "Branches are counted from the lowest at each wavevector.", "The phonons' mesh has 845 wavevectors, and a listed mode's share of the heat is that of all its equivalent wavevectors together. The modes nearest Γ also stand for the longer waves that the mesh misses, so their shares, and those of the lowest frequencies, depend on the mesh.", "Tunnelling between branches is in the conductivity, and is left out of the shares of the heat and of the medians.", "The grains' walls are taken to scatter every phonon. The values by axis within one grain have the bulk crystal's tunnelling.", "An element's sites are numbered in the order in which the structure lists them.", "The heat capacity and the diffusivity too are the vibrations' alone.", "Wavevectors q are in the reciprocal axes of the conventional cell.", "The remaining notes are on the crystal's structure and ground state.", "In our tests on oxides, the gap in r²SCAN with a U missed measured ones by 0.5 eV on average, and was about as often too wide as too narrow.", "r²SCAN+U can choose the wrong magnetic order, or give one to a crystal that really has none."], "values": {"conductivity_W_per_m_K": 4.5, "conductivity_by_axis_W_per_m_K": {"a": 5.6, "b": 5.6, "c": 2.4}, "isotopically_pure_conductivity_W_per_m_K": 4.5, "conductivity_in_100_nm_grains_W_per_m_K": 3.3, "conductivity_by_axis_within_one_100_nm_grain_W_per_m_K": {"a": 4.1, "b": 4.1, "c": 1.7}, "frequency_below_which_heat_is_carried_in_100_nm_grains_cm-1": {"50%": 104, "90%": 351}, "percent_of_heat_by_the_lowest_three_branches_in_100_nm_grains": 42, "lattice_thermal_diffusivity_mm2_per_s": 1.7, "isochoric_heat_capacity_MJ_per_m3_K": 2.62, "heat_carriers": {"median_free_path_nm": 16, "median_speed_km_per_s": 3.1, "median_lifetime_ps": 6.5, "percent_of_heat_capacity_that_carries_half_the_heat": 0.83}, "heat_carriers_along_the_best_direction": {"median_speed_km_per_s": 2.7, "median_lifetime_ps": 5.2, "percent_of_heat_capacity_that_carries_half_the_heat": 0.65}, "heat_carriers_along_the_worst_direction": {"median_speed_km_per_s": 2.2, "median_lifetime_ps": 13, "percent_of_heat_capacity_that_carries_half_the_heat": 0.16}, "frequency_below_which_heat_is_carried_cm-1": {"50%": 69, "90%": 313}, "percent_of_heat_by_frequency_cm-1": {"0 to 50": 36, "50 to 100": 28, "100 to 150": 9, "150 to 200": 4, "200 to 250": 7, "250 to 300": 5, "300 to 350": 4, "350 to 400": 3, "over 400": 4}, "percent_of_heat_by_branch": {"1": 13, "2": 29, "3": 16, "4": 4, "5": 3, "6": 2, "7 to 42": 33}, "modes_that_carry_the_most_heat": [{"branch": 2, "at": "q = (1/13, 0, 0)", "equivalent_wavevectors": 4, "frequency_cm-1": 30, "speed_km_per_s": 4.4, "lifetime_ps": 64, "percent_of_heat": 6.5}, {"branch": 3, "at": "q = (1/13, 0, 0)", "equivalent_wavevectors": 4, "frequency_cm-1": 42, "speed_km_per_s": 6.2, "lifetime_ps": 28, "percent_of_heat": 5.6}, {"branch": 2, "at": "q = (1/13, 0, 1/5)", "equivalent_wavevectors": 8, "frequency_cm-1": 35, "speed_km_per_s": 4.0, "lifetime_ps": 41, "percent_of_heat": 5.4}, {"branch": 3, "at": "q = (1/13, 0, 1/5)", "equivalent_wavevectors": 8, "frequency_cm-1": 51, "speed_km_per_s": 5.2, "lifetime_ps": 16, "percent_of_heat": 3.7}, {"branch": 1, "at": "q = (1/13, 0, 0)", "equivalent_wavevectors": 4, "frequency_cm-1": 22, "speed_km_per_s": 3.3, "lifetime_ps": 57, "percent_of_heat": 3.2}, {"branch": 2, "at": "q = (0, 0, 1/5)", "equivalent_wavevectors": 2, "frequency_cm-1": 19, "speed_km_per_s": 3.3, "lifetime_ps": 78, "percent_of_heat": 1.8}, {"branch": 1, "at": "q = (0, 0, 1/5)", "equivalent_wavevectors": 2, "frequency_cm-1": 19, "speed_km_per_s": 3.3, "lifetime_ps": 78, "percent_of_heat": 1.8}, {"branch": 3, "at": "q = (1/13, 1/13, 0)", "equivalent_wavevectors": 4, "frequency_cm-1": 66, "speed_km_per_s": 6.2, "lifetime_ps": 11, "percent_of_heat": 1.8}], "heat_capacity_weighted_anharmonic_linewidth_percent_of_frequency": 3.3, "cubic_forces_at_classical_thermal_displacements_percent_of_harmonic": 16, "four_phonon_percent_of_heat_carrying_phonons_scattering": 7, "tunnelling_percent_of_conductivity": 11}, "structure": {"cell": {"a": 3.924, "c": 11.835}, "sites": [["Ba", "2g", 0, 0, 0.3376], ["Y", "1a", 0, 0, 0], ["Fe", "1d", 0.5, 0.5, 0.5], ["Fe", "2h", 0.5, 0.5, 0.1599], ["O", "2e", 0, 0.5, 0.5], ["O", "2h", 0.5, 0.5, 0.3156], ["O", "4i", 0, 0.5, 0.1173]], "relaxed_in": "r²SCAN+U (U = 2.5 eV on Fe)", "starting_structure": "a calculated one from the Materials Project"}, "ground_state": {"method": "r²SCAN+U", "program": "dft", "energy_above_hull_meV_per_atom": 1, "magnetic_order": "antiferromagnetic"}, "notes_on_the_results": {"notes": ["The conductivity would be 10% higher without four-phonon scattering, and unchanged in the relaxation-time approximation.", "Our own correction for the longest sound waves, which phono3py's mesh samples poorly, gives 13% of the conductivity.", "Tunnelling isn't calculated again for the mean values without four-phonon scattering, with one isotope of each element and in grains, but is held at 0.50 W/(m K).", "By the fitted force constants, the lowest optical mode at Γ is 86 cm⁻¹, moving the atoms mostly perpendicular to c, with 36% of its kinetic energy on Y, 31% on Ba, 18% on Fe (12% on Fe2) and 16% on O (13% on O3); and the lowest mode of the waves that double the cell, at Z, is 40 cm⁻¹, moving the atoms mostly perpendicular to c, with 66% of its kinetic energy on Ba, 20% on Fe (13% on Fe1) and 14% on O.", "A separate calculation of its harmonic spectrum, by frozen waves, found no imaginary mode at its own wavevectors."]}, "run_times": {"this_property": ["Drawing of randomly displaced supercells: 2 s on 4 vCPUs (AMD EPYC).", "r²SCAN+U single point, 42 runs (spin-polarised): from 32 s (84 atoms, 6 k-points) to 5.3 min (140 atoms, 20 k-points) on 16 vCPUs (AMD EPYC), summing to 65 min.", "PBEsol+U single point, 2 runs (28 atoms, spin-polarised): 20 s (25 k-points) and 35 s (100 k-points) on 4 vCPUs (AMD EPYC).", "PBEsol+U relaxation (28 atoms, 25 k-points, spin-polarised, 7 steps): 15 s on 16 vCPUs (AMD EPYC).", "PBEsol+U single point with band energies, 2 runs (28 atoms, 100 k-points, spin-polarised): 22 s (bands at 20 k-points) and 25 s (bands at 34 k-points) on 16 vCPUs (AMD EPYC).", "PBEsol+U DFPT permittivity and Born charges with their ground state (28 atoms, 64 k-points, 256-point k-mesh for the field's response in a reduced basis, spin-polarised): 8.3 min on 32 vCPUs (AMD EPYC).", "phono3py and FourPhonon, phonon Boltzmann transport with three-phonon scattering and randomly sampled four-phonon processes, after a fit of force constants to given forces (14 atoms, 845 three-phonon q-points): 5.2 min on 16 vCPUs (AMD EPYC).", "Together these used 24 vCPU-hours."]}}